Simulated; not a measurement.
{"material": "amorphous SiO₂/largely crystalline HfO₂ with an oxide layer of 50% Ge and 50% Pm", "family": "dipole layers between amorphous silica and largely crystalline hafnia", "design": {"dopant": "Pm", "codopant": "Ge", "share": 50}, "added_cations_1e14_per_cm2": {"Ge": 3.63, "Pm": 3.63}, "method": "Learned potentials made this structure. NEP89 quenched the two films, and PET-MAD relaxed them, and then, with every mass set to 25 u, melted the middle of the stack at 5000 K, held it at 3200 K for 4.5 ps, cooled it to 1400 K in 9 ps and then to 100 K, and relaxed it. r²SCAN in our DFT code at 500 eV (PAW, Γ point, dipole correction) then relaxed it for up to 12 steps, towards 0.12 eV/Å. Atoms tagged 0 stayed where the potentials put them, and those tagged 2 moved as one body. The undoped stacks' and crystalline oxides' values were calculated beforehand in our DFT code, with the same PAW files. A threshold shift is the vacuum step of a blank, which is the same stack with a layer of HfO₂, less this stack's. The learned potential is poor for open 4f shells, so it melted La in place of Pm, and only the DFT relaxation tells the two apart. There Pm is trivalent, with its 4f electrons held in the core, so their levels are left out of the gap.", "check_against_measurements": "This method missed its check: for six elements, differences between mean shifts were 0.32 V off, where 0.25 was allowed and predicting no change gives 0.44. That supports a large change's direction, and not its size. The other quantities are unchecked. No measured shift was compared for Ge. No measured shift was compared for Pm.", "limits": "There is no silicon channel, gate metal or fixed charge, and the layer was put at the interface by hand. The potentials have no explicit long-range electrostatics. PET-MAD's energies favour large dipoles more than r²SCAN's do, so it probably exaggerates differences between layers. The slab's free faces can set its gap. The melt's height is fixed by an assumed volume for each oxide, which the added thickness mostly repeats.", "note": "This is one small glass. Its step scatters from glass to glass by 0.6 to 1.2 V, depending on the layer, so only the mean of many is a prediction. A state's shares are as our DFT code divides it among the atoms, and another division would give other shares.", "caution": "Some of these results are doubtful; see the notes after them.", "zero_of_the_shifts": "The blank only adds HfO₂ to HfO₂, which should shift nothing, yet its vacuum step lies 0.26 ± 0.05 V from that of the stack with no layer, for an unknown cause. So the zero of these shifts is unsure by about that much, and those from the blank were mostly more negative than the measured ones. This layer's mean shift is negative from the blank and positive from the stack with no layer, so the calculation doesn't show which way it moves a threshold.", "threshold_shift_of_all_cells_V": {"mean": -0.233, "standard_error": 0.072, "cells": 126, "mean_from_the_stack_with_no_layer": 0.036}, "r2SCAN": {"vacuum_step_hafnia_less_silica_eV": -0.977, "slab_gap_eV": 3.87, "highest_filled_state_shares": {"O": 0.95, "Si": 0.04, "Hf": 0.0, "Pm": 0.01, "Ge": 0.0}, "lowest_empty_state_shares": {"O": 0.56, "Si": 0.03, "Hf": 0.29, "Pm": 0.03, "Ge": 0.1}, "threshold_shift_V": -0.125, "largest_force_left_eV_per_angstrom": 0.458, "dopants": {"Ge": {"effective_coordination_number": 4.28, "oxygen_bond_angstrom": 1.784, "share_of_its_oxygens_on_Si": 0.38, "share_of_its_oxygens_on_Hf": 0.56}, "Pm": {"effective_coordination_number": 5.81, "oxygen_bond_angstrom": 2.402, "share_of_its_oxygens_on_Si": 0.59, "share_of_its_oxygens_on_Hf": 0.41}}, "Si_O_Si_bridges": 39, "oxygens_on_one_Si": 18, "O_O_bonds": 0}, "structure_from_the_learned_potentials": {"cell_angstrom": [10.5, 10.5, 29.0], "elements": "O Si O Si O O Si Si O Si O Si O O O O Si O O O O Si Si O O O Si O O O O O Si O O O O Si O O O O Si O O Si Si Si O O O Si O O Si O O O O O O Si Si O O O O O Si Si Si Si O O O O O Hf O Hf O Hf O O O O Hf O O O Hf O O O Hf Hf O O O O O Hf O O O Hf O O O O O Hf Hf Hf Hf Hf Hf O O Hf O O O O Hf Hf O Hf O O Hf O Hf O O O O Hf Hf Hf O O O O O Pm O O Pm O O O Ge O O O Pm Ge Ge Pm O O O O Ge O", "tags": "1100011110000011101010000110011010101000100101000000110010011111111111001212111211112212122112111112212212221221121221222122121222221111221212111111111111111111111111", "positions_angstrom": [[5.185, 6.883, 10.827], [7.15, 3.72, 10.682], [5.775, 4.204, 5.452], [0.482, 7.724, 6.096], [7.397, 4.171, 7.462], [2.686, 3.484, 9.786], [4.962, 8.345, 11.494], [2.616, 3.129, 17.648], [6.258, 8.947, 12.114], [7.151, 4.893, 6.016], [1.87, 5.605, 8.331], [2.647, 4.184, 8.341], [4.549, 8.046, 6.354], [10.038, 4.964, 7.327], [6.93, 2.55, 9.542], [0.908, 2.285, 11.297], [5.81, 5.873, 9.748], [0.224, 9.252, 5.551], [7.465, 5.396, 10.142], [6.677, 8.81, 7.466], [4.951, 0.319, 13.606], [1.114, 0.074, 6.004], [10.056, 5.0, 5.696], [2.691, 8.866, 8.257], [0.391, 0.531, 7.372], [3.456, 1.997, 11.803], [2.424, 2.098, 10.581], [0.072, 7.45, 7.671], [1.223, 1.496, 5.223], [10.092, 5.99, 9.786], [3.713, 8.191, 12.532], [8.544, 4.627, 5.192], [2.822, 9.606, 9.703], [0.797, 4.043, 5.216], [2.487, 0.71, 9.682], [3.434, 2.932, 5.507], [6.874, 10.16, 9.737], [5.918, 7.465, 6.985], [4.088, 4.281, 7.606], [10.306, 6.548, 5.214], [1.972, 2.407, 18.966], [8.363, 1.619, 7.557], [0.286, 5.98, 8.352], [9.203, 1.478, 12.459], [2.669, 10.062, 6.057], [9.772, 2.134, 11.018], [9.507, 0.617, 8.179], [7.537, 9.067, 8.812], [5.611, 6.534, 8.277], [2.092, 7.518, 6.044], [8.942, 9.605, 8.284], [4.738, 3.371, 6.41], [1.4, 7.221, 12.957], [9.749, 1.17, 9.719], [7.131, 2.637, 7.947], [1.788, 3.089, 7.469], [8.88, 6.74, 11.922], [5.706, 2.26, 7.18], [6.842, 6.506, 6.048], [6.642, 3.184, 12.13], [4.314, 9.415, 10.36], [2.158, 8.499, 12.319], [4.499, 0.895, 15.006], [7.944, 7.669, 9.551], [4.023, 2.463, 14.67], [1.617, 3.078, 16.366], [5.435, 4.402, 10.266], [1.831, 8.819, 10.755], [9.35, 1.82, 14.071], [8.696, 6.53, 10.381], [1.808, 2.898, 5.832], [3.081, 8.616, 6.691], [0.655, 8.727, 15.768], [2.053, 9.004, 23.805], [8.719, 4.222, 16.366], [5.553, 9.002, 23.8], [3.61, 9.974, 18.413], [0.328, 6.328, 19.534], [8.906, 7.64, 19.095], [3.804, 2.605, 23.367], [3.3, 7.635, 17.172], [2.33, 9.454, 17.054], [10.457, 5.71, 14.295], [7.011, 2.721, 17.793], [3.806, 4.074, 21.976], [7.305, 4.073, 21.985], [8.824, 3.916, 18.433], [2.062, 6.561, 23.749], [8.002, 1.714, 14.912], [0.303, 4.077, 21.988], [7.303, 2.6, 23.371], [0.894, 7.811, 18.373], [5.614, 0.163, 20.085], [9.053, 6.56, 23.756], [3.876, 1.199, 19.586], [0.368, 0.914, 19.534], [3.134, 0.153, 15.619], [10.447, 0.733, 14.669], [2.09, 5.789, 20.122], [2.057, 3.753, 23.796], [7.307, 1.348, 21.785], [7.138, 5.62, 16.069], [3.812, 6.603, 21.79], [0.296, 1.351, 21.79], [7.162, 6.058, 14.15], [5.556, 5.192, 22.273], [0.301, 9.323, 21.991], [7.306, 6.601, 21.794], [5.293, 5.962, 16.817], [3.802, 9.322, 21.984], [9.051, 3.752, 23.804], [7.29, 6.54, 19.74], [0.167, 4.458, 15.905], [3.805, 7.854, 23.377], [9.652, 8.545, 17.387], [0.303, 7.856, 23.384], [9.053, 5.193, 22.28], [2.128, 0.179, 20.263], [5.554, 1.309, 23.737], [7.303, 7.853, 23.381], [3.802, 1.348, 21.785], [9.018, 5.201, 20.117], [7.305, 9.32, 21.986], [5.555, 6.558, 23.75], [8.926, 6.93, 13.857], [0.302, 2.605, 23.375], [5.063, 2.869, 19.945], [5.554, 10.436, 22.267], [0.305, 6.603, 21.799], [9.051, 9.004, 23.809], [2.052, 10.44, 22.273], [5.551, 3.751, 23.797], [5.328, 4.009, 18.494], [1.761, 5.831, 15.859], [9.627, 2.281, 18.902], [5.437, 5.572, 19.992], [2.052, 1.313, 23.741], [9.052, 10.44, 22.274], [7.346, 9.864, 19.396], [2.056, 5.193, 22.274], [8.13, 9.811, 17.614], [9.049, 1.31, 23.748], [6.224, 3.824, 15.424], [6.234, 8.164, 19.398], [3.323, 4.684, 17.715], [6.044, 0.67, 11.602], [8.674, 7.122, 16.149], [9.244, 8.883, 13.735], [4.912, 4.215, 13.334], [7.191, 5.211, 18.225], [2.343, 4.374, 13.284], [9.14, 10.376, 20.161], [6.811, 2.292, 16.079], [0.051, 4.96, 17.984], [8.869, 3.462, 10.825], [4.069, 2.368, 17.687], [3.817, 7.555, 19.609], [0.21, 9.546, 14.301], [3.553, 6.089, 16.379], [1.971, 2.063, 13.759], [10.246, 3.134, 14.32], [3.761, 6.13, 14.57], [1.565, 9.78, 13.172], [5.715, 0.946, 16.096], [1.937, 5.901, 14.018], [0.591, 10.3, 17.859]]}, "structure_after_r2SCAN": {"cell_angstrom": [10.5, 10.5, 29.0], "elements": "O Si O Si O O Si Si O Si O Si O O O O Si O O O O Si Si O O O Si O O O O O Si O O O O Si O O O O Si O O Si Si Si O O O Si O O Si O O O O O O Si Si O O O O O Si Si Si Si O O O O O Hf O Hf O Hf O O O O Hf O O O Hf O O O Hf Hf O O O O O Hf O O O Hf O O O O O Hf Hf Hf Hf Hf Hf O O Hf O O O O Hf Hf O Hf O O Hf O Hf O O O O Hf Hf Hf O O O O O Pm O O Pm O O O Ge O O O Pm Ge Ge Pm O O O O Ge O", "tags": "1100011110000011101010000110011010101000100101000000110010011111111111001212111211112212122112111112212212221221121221222122121222221111221212111111111111111111111111", "positions_angstrom": [[5.046, 6.892, 10.808], [7.034, 3.693, 10.69], [5.775, 4.204, 5.452], [0.482, 7.724, 6.096], [7.397, 4.171, 7.462], [2.631, 3.495, 9.791], [4.922, 8.375, 11.492], [2.414, 3.161, 17.356], [6.29, 8.756, 12.169], [7.151, 4.893, 6.016], [1.87, 5.605, 8.331], [2.647, 4.184, 8.341], [4.549, 8.046, 6.354], [10.038, 4.964, 7.327], [6.901, 2.548, 9.525], [0.808, 2.277, 11.308], [5.748, 5.895, 9.771], [0.224, 9.252, 5.551], [7.388, 5.396, 10.19], [6.677, 8.81, 7.466], [5.016, 0.396, 13.412], [1.114, 0.074, 6.004], [10.056, 5.0, 5.696], [2.691, 8.866, 8.257], [0.391, 0.531, 7.372], [3.268, 2.176, 11.93], [2.357, 2.132, 10.624], [0.072, 7.45, 7.671], [1.223, 1.496, 5.223], [10.056, 5.926, 9.762], [3.661, 8.343, 12.536], [8.544, 4.627, 5.192], [2.869, 9.644, 9.684], [0.797, 4.043, 5.216], [2.514, 0.753, 9.735], [3.434, 2.932, 5.507], [6.953, 10.111, 9.844], [5.918, 7.465, 6.985], [4.088, 4.281, 7.606], [10.306, 6.548, 5.214], [1.747, 2.48, 18.673], [8.363, 1.619, 7.557], [0.286, 5.98, 8.352], [9.021, 1.405, 12.332], [2.669, 10.062, 6.057], [9.701, 2.162, 10.969], [9.507, 0.617, 8.179], [7.537, 9.067, 8.812], [5.611, 6.534, 8.277], [2.092, 7.518, 6.044], [8.942, 9.605, 8.284], [4.738, 3.371, 6.41], [1.335, 7.281, 12.794], [9.72, 1.174, 9.704], [7.131, 2.637, 7.947], [1.788, 3.089, 7.469], [8.88, 6.871, 11.81], [5.706, 2.26, 7.18], [6.842, 6.506, 6.048], [6.526, 3.064, 12.095], [4.356, 9.407, 10.315], [2.108, 8.581, 12.233], [4.348, 0.837, 14.788], [7.923, 7.607, 9.426], [3.8, 2.386, 14.55], [1.426, 3.126, 16.063], [5.362, 4.412, 10.29], [1.83, 8.848, 10.665], [9.18, 1.844, 13.943], [8.657, 6.507, 10.313], [1.808, 2.898, 5.832], [3.081, 8.616, 6.691], [0.45, 8.729, 15.496], [1.87, 9.141, 23.486], [8.522, 4.273, 16.091], [5.37, 9.139, 23.482], [3.39, 9.913, 18.197], [0.162, 6.442, 19.229], [8.645, 7.851, 18.849], [3.62, 2.742, 23.049], [3.146, 7.609, 16.957], [2.115, 9.402, 16.83], [10.227, 5.833, 14.103], [6.801, 2.819, 17.51], [3.623, 4.211, 21.658], [7.122, 4.21, 21.667], [8.634, 4.016, 18.153], [1.878, 6.698, 23.431], [7.782, 1.652, 14.68], [0.119, 4.214, 21.67], [7.119, 2.737, 23.053], [0.676, 7.918, 18.05], [5.436, 0.247, 19.766], [8.869, 6.697, 23.438], [3.689, 1.246, 19.282], [0.171, 1.004, 19.212], [2.997, 0.034, 15.343], [10.312, 0.803, 14.537], [1.92, 5.94, 19.793], [1.873, 3.89, 23.478], [7.124, 1.485, 21.467], [6.91, 5.577, 15.748], [3.628, 6.739, 21.472], [0.112, 1.488, 21.472], [7.008, 6.124, 13.892], [5.372, 5.328, 21.955], [0.117, 9.46, 21.673], [7.123, 6.738, 21.476], [5.095, 5.894, 16.557], [3.618, 9.459, 21.666], [8.868, 3.889, 23.486], [7.085, 6.632, 19.422], [-0.036, 4.554, 15.64], [3.621, 7.99, 23.059], [9.406, 8.657, 17.104], [0.12, 7.993, 23.066], [8.87, 5.33, 21.962], [1.928, 0.279, 19.952], [5.371, 1.446, 23.418], [7.12, 7.99, 23.063], [3.619, 1.484, 21.467], [8.839, 5.341, 19.806], [7.122, 9.457, 21.668], [5.371, 6.695, 23.432], [8.705, 7.097, 13.722], [0.118, 2.742, 23.056], [4.854, 2.938, 19.658], [5.371, 10.573, 21.949], [0.122, 6.74, 21.481], [8.868, 9.141, 23.49], [1.868, 10.577, 21.955], [5.367, 3.887, 23.479], [5.11, 4.088, 18.219], [1.588, 5.895, 15.616], [9.452, 2.376, 18.542], [5.232, 5.672, 19.69], [1.868, 1.45, 23.423], [8.868, 10.577, 21.956], [7.169, 9.908, 19.108], [1.873, 5.33, 21.956], [7.908, 9.945, 17.315], [8.866, 1.446, 23.43], [6.036, 3.78, 15.069], [5.979, 8.228, 19.091], [3.106, 4.696, 17.45], [6.702, 0.451, 11.934], [8.43, 7.215, 15.929], [9.013, 9.089, 13.508], [4.586, 3.917, 13.042], [6.997, 5.293, 17.937], [2.049, 4.33, 13.118], [8.947, 10.501, 19.852], [6.579, 2.284, 15.838], [-0.15, 5.067, 17.69], [8.784, 3.475, 10.835], [3.852, 2.373, 17.412], [3.703, 7.658, 19.316], [0.037, 9.625, 14.073], [3.372, 6.073, 16.116], [1.742, 2.117, 13.73], [10.028, 3.185, 14.096], [3.613, 6.004, 14.306], [1.414, 9.871, 12.998], [5.521, 0.911, 15.939], [1.786, 5.904, 13.79], [0.388, 10.373, 17.552]]}, "notes_on_the_results": {"known_limit": "Where our DFT code holds a lanthanide's 4f shell in the core, it uses pslibrary's PAW files with an added f projector. That projector was set by agreement with VASP, so a repeat in VASP isn't wholly independent. "}, "run_times": ["melt and quench of 2 cells with the learned potential PET-MAD, 64 runs (166 atoms): 2,229 to 7,440 s each on 4 vCPUs (AMD EPYC, Intel Xeon).", "r²SCAN relaxation in our DFT code, 127 runs (166 atoms): 146 to 2,264 s each on 16 vCPUs (AMD EPYC, Intel Xeon).", "HSE06 single point in our DFT code, 4 runs (166 atoms): 524 to 1,050 s each on 16 vCPUs (AMD EPYC, Intel Xeon)."]}